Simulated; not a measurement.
{"formula": "Rb2GdInO4", "space_group": "P-3m1", "property": "Mössbauer parameters", "of": {"nucleus": "155Gd"}, "method": {"name": "r²SCAN", "program": "dft", "known_error": "In our tests its isomer shifts missed 17 measured ones by 0.02 mm/s on average, of a range of 0.7."}, "notes": ["The parameters are for atoms at rest. Velocities are for the γ ray of 86.5 keV. The coupling is eQVzz, for the ground level's tabulated quadrupole moment Q of +1270 mb (Stone, IAEA, INDC(NDS)-0833, 2021).", "The isomer shift is against a source in SmPd₃, from the density at the nucleus by a straight line that is fitted to the measured shifts of 17 sites. Thirteen of those sites are in closely related silicides, and none is in an oxide. In our tests on three metals, Vzz was 0.4 to 1.6 times the measured one.", "Spin–orbit coupling is left out, which can move the gradients at and beside Gd and In. In our tests it moved some heavy elements' by next to nothing, and Bi's in Bi₂Se₃ by over half.", "The gradients are those of the magnetic state, whose order, uneven filling of the orbitals or slight distortion can give a site a gradient or an asymmetry that the structure's symmetry forbids.", "The remaining notes are on the crystal's structure and ground state.", "The gap of an oxide of Zn, Cd, In or tetravalent Sn in r²SCAN is often half the real one.", "r²SCAN can choose the wrong magnetic order, or give one to a crystal that really has none."], "values": {"sites": {"Gd": {"isomer_shift_mm_per_s": 0.47, "quadrupole_coupling_mm_per_s": 6.11, "Vzz_1e21_V_per_m2": 13.9, "asymmetry": 0.01, "Vzz_axis": "along c"}}}, "structure": {"cell": {"a": 3.448, "c": 12.891}, "sites": [["Rb", "2d", "1/3", "2/3", 0.2561], ["Gd", "1a", 0, 0, 0], ["In", "1b", 0, 0, 0.5], ["O", "2d", "1/3", "2/3", 0.5841], ["O", "2d", "1/3", "2/3", 0.9071]], "relaxed_in": "r²SCAN", "starting_structure": "a calculated one from the Open Quantum Materials Database"}, "ground_state": {"method": "r²SCAN", "program": "dft", "energy_above_hull_meV_per_atom": 17, "magnetic_order": "antiferromagnetic"}, "notes_on_the_results": {"notes": ["No hyperfine field is given, since in our tests at Eu and Gd its contact part was 3 to 8 times the whole measured field."]}, "run_times": {"this_property": ["r²SCAN single point with electric field gradients (16 atoms, 288 k-points, spin-polarised): 63 s on 16 vCPUs (Intel Xeon)."]}}